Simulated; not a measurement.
{"subject": "Diffusion of one Ru adatom on bare TiN(111), ending in Ti", "series": ["Adatoms on bare TiN(111), ending in Ti, in which the adatom changes", "Ru adatoms on bare faces of compounds and semiconductors, in which the substrate changes"], "substrate": "The cell has Ti₄₈N₃₆O₁₂ and one adatom, in 10.35 × 10.35 Å at 120°, and is 23.7 Å high. The slab was cut from the bulk crystal, with 7 atomic layers, of which 4 are Ti. The lowest 3 are held at the bulk's places. A held layer of O covers its back. Its lattice constants are r²SCAN+rVV10's. This slab's lowest state is magnetic in r²SCAN+rVV10, and more weakly so in RPBE, which wasn't checked against a measurement. In rev-vdW-DF2 the slab's moments of over 0.3 μB are all parallel. The clean slab was relaxed in each semilocal method, also from one random shake, which found nothing lower by over 0.02 eV.", "method": {"rev-vdW-DF2": "Plane-wave PAW in the DFT code, with a cutoff of 510 eV (the middle of a smooth one), 3 × 3 k-points centred on Γ, Gaussian smearing of 0.15 eV extrapolated to zero, and a dipole correction. Spin is collinear, with a free moment. Each site and saddle is converged to 0.03 eV/Å on DFT's own forces, and each saddle's DFT curvature along its path is negative or nearly zero, unless a doubt says otherwise. Forces had an SCF tolerance of 1e-6 eV an atom, which is looser than the default. Each energy had the default, and the program's search for lower electronic states. In a magnetic slab that search keeps the order of the slab's moments.", "r²SCAN+rVV10": "Converged in the same way in the same cell, with a cutoff of 570 eV. Its points began at rev-vdW-DF2's, and it had no search of its own for other sites or paths.", "RPBE": "Converged in the same way in the same cell, with a cutoff of 510 eV. Its points began at rev-vdW-DF2's, and it had no search of its own for other sites or paths.", "search": "The learned potential PET-MAD-S v1.6.0, corrected to this case's 15 rev-vdW-DF2 points, proposed the structures. From 6 unlike places it found 2 sites and traced 2 paths between sites. Exchange with the surface's atoms isn't covered. Every energy here is DFT's, but which sites a saddle joins, and the stability of each point in other directions, rest on that corrected potential.", "left_out": "The energies have no zero-point or thermal part, and no spin–orbit coupling. The cell is neutral, and the surface has no defects but those named."}, "known_errors": ["Against 87 measured barriers on flat faces, mostly of metals, r²SCAN+rVV10's median error is 26% (0.08 eV), more often too high than too low, which misses our mark of 20%. Between cases that share an adatom or a substrate and differ by over 0.1 eV, it has the right order in 169 of 186 pairs, with a mean error of 47% of the mean difference. The measurements have errors too, and those of different laboratories sometimes differ severalfold. Only 9 of them aren't on metals (Ge(001), Si(001), TiO2(110), graphene), and there the median error is 31% (0.09 eV), or 26% in PBEsol.", "Against 26 measured adsorption energies of metal atoms, nearly all on metals, r²SCAN+rVV10's median error is 26% (0.53 eV; always guessing the measured median gives 15%), and it binds too strongly in 21. That misses our mark of 10%.", "A harder search from other starts, begun on another potential, was made for 19 random cases of this sort (4 slower ones, on the less symmetric faces above all, had not ended, and may do worse). It changed 1 of 18 barriers by over 0.03 eV (+0.12 eV), and 3 more had a value in only one of the searches. Rearranged structures are only met by chance, and it met one over 0.1 eV below the usual search's lowest in 4 of those cases. In one its lowest site was 0.1 eV (3%) lower.", "Thicker or wider slabs of this sort weren't tried with an adatom."], "meanings": "An adsorption energy is from the clean slab and the free atom, and is negative where the atom binds. A barrier for hopping is the highest saddle on the lowest route that was found from the adatom's lowest site to a copy of it, less that site's energy. A structure counts as rearranged, and not as a site, if an atom of the slab has left its place, or if the adatom lies over 2 Å below where it would touch the slab from above (by covalent radii).", "doubts": ["Some of these results are doubtful; see the notes after them."], "energies_eV": {"barrier for hopping, in the easiest direction": {"rev-vdW-DF2": 0.246, "r²SCAN+rVV10": 0.306, "RPBE": 0.243}, "adsorption energy": {"rev-vdW-DF2": -7.025, "r²SCAN+rVV10": -6.332, "RPBE": -5.989}}, "agreement_between_methods": ["The barrier for hopping spans 0.063 eV among these 3 methods, or 24% of their mean size.", "The adsorption energy spans 1.036 eV among these 3 methods, or 16% of their mean size.", "They agree on the sign of each energy that more than one of them gives."], "rates_per_second": {"about": "At 25, 100, 250 and 400 °C, for crossing one copy of that saddle from the site that its barrier counts from, by transition-state theory with no tunnelling or recrossing. Every method takes rev-vdW-DF2's prefactors, which treat the adatom alone, on a held slab, as a quantum harmonic oscillator. The prefactors haven't been checked against measurements, and an error of 0.1 eV in a barrier changes a rate 49-fold at 25 °C and 5.6-fold at 400 °C.", "hopping, in the easiest direction": {"prefactor": "1.9e12, 1.9e12, 1.9e12, 1.9e12 (from vibrations of 2.4, 2.4 and 6.6 THz at the site, and 3.2 and 6.5 THz across the saddle)", "rev-vdW-DF2": "1.3e8, 9.1e8, 8.1e9, 2.7e10", "r²SCAN+rVV10": "1.3e7, 1.4e8, 2.1e9, 9.7e9", "RPBE": "1.5e8, 1.0e9, 8.7e9, 2.9e10", "fastest_over_slowest": "12, 7.1, 4, 3"}}, "routes_in_rev-vdW-DF2": {"barrier for hopping, in the easiest direction": "Routes of this height span the whole plane. On the corrected potential one of them has 2 moves, of 1.7 and 1.7 Å, and advances by (0.0, -3.0) Å."}, "sites_and_saddles_in_rev-vdW-DF2": {"lowest site": {"nearest_neighbours_A": "3 Ti at 2.40", "height_over_the_clean_slab's_outermost_atom_A": 1.78, "most_displaced_atom_of_the_slab": "Ti, by 0.10 Å", "adatom's_Bader_charge_e": -1.09, "adatom's_Hirshfeld_moment_muB_along_the_top_layer's": -0.06, "change_in_the_work_function_eV": -0.12, "atoms_around_the_adatom_A": "Ru 0.00 0.00 0.00; Ti -1.63 0.00 -1.76; Ti 0.82 -1.41 -1.76; Ti 0.82 1.41 -1.76; N -0.86 -1.49 -2.93; N -0.86 1.50 -2.93; N 1.73 0.00 -2.93; Ti -1.72 -2.97 -1.76; Ti 3.43 0.00 -1.76; Ti -1.72 2.97 -1.76; Ti 0.00 0.00 -4.18"}, "saddle of the hop": {"energy_over_the_lowest_site_eV": 0.246, "nearest_neighbours_A": "2 Ti at 2.31", "height_over_the_clean_slab's_outermost_atom_A": 1.77, "most_displaced_atom_of_the_slab": "Ti, by 0.13 Å", "adatom's_Bader_charge_e": -1.1, "adatom's_Hirshfeld_moment_muB_along_the_top_layer's": -0.06, "change_in_the_work_function_eV": -0.13, "adatom's_rough_share_of_the_motion_along_the_path": 0.96, "atoms_around_the_adatom_A": "Ru 0.00 0.00 0.00; Ti 1.37 -0.52 -1.78; Ti -1.13 0.92 -1.78; Ti -1.12 -1.93 -1.72; N -0.31 -0.54 -3.00; Ti 1.37 2.37 -1.72; N 2.28 0.97 -2.90; N -0.30 2.46 -2.90; Ti 1.42 -3.51 -1.78; Ti -3.75 -0.53 -1.78"}, "other site 1": {"energy_over_the_lowest_site_eV": 0.205, "nearest_neighbours_A": "2 Ti at 2.41, 1 Ti at 2.42", "height_over_the_clean_slab's_outermost_atom_A": 1.77, "most_displaced_atom_of_the_slab": "N, by 0.13 Å", "adatom's_Bader_charge_e": -1.1, "adatom's_Hirshfeld_moment_muB_along_the_top_layer's": -0.09, "change_in_the_work_function_eV": -0.11, "atoms_around_the_adatom_A": "Ru 0.00 0.00 0.00; Ti 1.64 0.01 -1.76; Ti -0.84 -1.42 -1.76; Ti -0.84 1.44 -1.75; N -0.01 0.01 -3.01; Ti 1.70 -2.95 -1.76; Ti 1.70 2.97 -1.76; Ti -3.43 0.01 -1.76; N 2.58 -1.50 -2.88; N 0.00 -2.99 -2.88; N 2.58 1.51 -2.88; N 0.00 3.00 -2.88; N -2.61 -1.48 -2.88; N -2.61 1.50 -2.88"}}, "clean_surface": {"work_function_eV": {"rev-vdW-DF2": 4.71, "r²SCAN+rVV10": 4.57, "RPBE": 4.34}, "top_layer's_d_band_centre_from_the_Fermi_level_eV": {"rev-vdW-DF2": {"Ti": 1.06}}, "largest_Hirshfeld_moment_of_an_atom_muB": {"rev-vdW-DF2": 0.62, "r²SCAN+rVV10": 0.79, "RPBE": 0.7}}, "free_atom": {"moment_muB": {"rev-vdW-DF2": 4.0, "r²SCAN+rVV10": 4.0, "RPBE": 4.0}}, "notes_on_the_results": {"doubts": ["For the lowest site and other site 1, the program warned in rev-vdW-DF2 that it couldn't confirm the electronic state as the lowest.", "For the saddle of the hop and other site 1, the program warned in r²SCAN+rVV10 that it couldn't confirm the electronic state as the lowest.", "For the lowest site and other site 1, the program warned in RPBE that it couldn't confirm the electronic state as the lowest."]}, "run_times": ["r²SCAN+rVV10 relaxation of a clean slab (96 atoms): 1,383 s on 16 vCPUs (AMD EPYC).", "rev-vdW-DF2 relaxation of a clean slab, 2 runs (96 atoms): 55 to 459 s each on 16 vCPUs (AMD EPYC).", "search for sites and paths on the learned potential PET-MAD-S v1.6.0 (97 atoms): 86 s on 8 vCPUs (AMD EPYC).", "rev-vdW-DF2 single points that steer the search in the DFT code, 3 runs (97 atoms): 220 to 456 s each on 16 vCPUs (AMD EPYC).", "search for sites and paths on the learned potential PET-MAD-S v1.6.0, corrected to the DFT points so far, 4 runs (97 atoms): 85 to 161 s each on 8 vCPUs (AMD EPYC).", "rev-vdW-DF2 points that settle a minimum, and its search for lower states, in the DFT code, 2 runs (97 atoms): 1,056 to 1,353 s each on 16 vCPUs (AMD EPYC).", "rev-vdW-DF2 points that settle a saddle, and its search for lower states, in the DFT code (97 atoms): 1,040 s on 16 vCPUs (AMD EPYC).", "rev-vdW-DF2 single point of a clean slab, with the search for lower states, in the DFT code (96 atoms): 538 s on 16 vCPUs (AMD EPYC).", "rev-vdW-DF2 states of a free atom in the DFT code (1 atoms): 30 s on 8 vCPUs (AMD EPYC).", "rev-vdW-DF2 single points for the adatom's vibrations in the DFT code, 2 runs (97 atoms): 419 to 420 s each on 16 vCPUs (AMD EPYC).", "r²SCAN+rVV10 single point of a clean slab, with the search for lower states, in the DFT code (96 atoms): 1,180 s on 16 vCPUs (AMD EPYC).", "r²SCAN+rVV10 states of a free atom in the DFT code (1 atoms): 60 s on 8 vCPUs (AMD EPYC).", "r²SCAN+rVV10 points that settle a minimum, and its search for lower states, in the DFT code, 2 runs (97 atoms): 772 to 1,884 s each on 32 vCPUs (AMD EPYC).", "r²SCAN+rVV10 points that settle a saddle, and its search for lower states, in the DFT code (97 atoms): 3,321 s on 32 vCPUs (Intel Xeon).", "RPBE relaxation of a clean slab, 2 runs (96 atoms): 45 to 466 s each on 16 vCPUs (AMD EPYC).", "RPBE single point of a clean slab, with the search for lower states, in the DFT code (96 atoms): 516 s on 16 vCPUs (AMD EPYC).", "RPBE states of a free atom in the DFT code (1 atoms): 18 s on 8 vCPUs (AMD EPYC).", "RPBE points that settle a minimum, and its search for lower states, in the DFT code, 2 runs (97 atoms): 813 to 1,077 s each on 16 vCPUs (AMD EPYC).", "RPBE points that settle a saddle, and its search for lower states, in the DFT code (97 atoms): 910 s on 16 vCPUs (AMD EPYC)."]}